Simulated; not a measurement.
{"formula": "Rb2AgMgCl5", "space_group": "Cmc2_1", "property": "effective masses", "method": {"name": "r²SCAN+rVV10 without spin–orbit coupling or phonons, as the bare bands' conductivity masses, averaged over each edge's carriers at 300 K", "program": "The DFT code and BoltzTraP2 26.3.1", "known_error": "We have no test on bands as narrow as its holes', whose masses depend strongly on the functional, and whose real carriers often hop as small polarons, while in our tests the electrons' masses of 12 semiconductors were 8% off HSE06's."}, "notes": ["A carrier's mass is the harmonic mean over directions.", "The distance to the next band is the least at one k-point, among the states within 0.1 eV of the edge.", "Values are capped at 50 mₑ. A heavier mass is only rough, and the interpolation's noise can make it far too light.", "Coordinates of k are in the reciprocal axes of the conventional cell.", "The remaining notes are on the crystal's structure and ground state.", "r²SCAN+rVV10 puts Cu's and Ag's filled d levels too high, so such a compound's gap is typically 1 to 2 eV too narrow, and can close."], "caution": "Some of these results are doubtful; see the notes after them.", "structure": {"cell": {"a": 3.959, "b": 18.563, "c": 13.149}, "sites": [["Rb", "4a", 0, 0.1125, 0], ["Rb", "4a", 0, 0.1372, 0.3826], ["Ag", "4a", 0, 0.4592, 0.2437], ["Mg", "4a", 0, 0.2098, 0.6718], ["Cl", "4a", 0, 0.0769, 0.633], ["Cl", "4a", 0, 0.2822, 0.0461], ["Cl", "4a", 0, 0.3065, 0.3018], ["Cl", "4a", 0, 0.3408, 0.6887], ["Cl", "4a", 0, 0.4934, 0.9157]], "relaxed_in": "r²SCAN+rVV10", "starting_structure": "a calculated one from the Alexandria database"}, "values": {"electron_mass_mₑ": 0.49, "electron_masses_by_direction_mₑ": {"along a": 0.46, "along c": 0.47, "along b": 0.57}, "electron_density_of_states_mass_mₑ": 0.49, "effective_density_of_conduction_states_at_300_K_per_cm3": 8.5e+18, "conduction_bottom_at": "Γ", "distance_to_the_next_conduction_band_eV": 0.7, "hole_mass_mₑ": 4.9, "hole_masses_by_direction_mₑ": {"along c": 3.1, "along a": 3.6, "along b": "over 50"}, "hole_density_of_states_mass_mₑ": 6.0, "effective_density_of_valence_states_at_300_K_per_cm3": 3.7e+20, "valence_top_at": "Γ", "distance_to_the_next_valence_band_eV": 0.0}, "ground_state": {"method": "r²SCAN+rVV10", "program": "dft", "energy_above_hull_meV_per_atom": 47, "magnetic_order": "none"}, "notes_on_the_results": {"notes": ["Holes, whose edge lies at Γ: 3.10 mₑ along c, 3.64 along a and 110 along b, with a harmonic mean of 4.95. Their density-of-states mass, with all bands and valleys, is 5.96 mₑ. At the edge's own wavevector, the next band lies 0.15 eV lower. Among the states within 0.1 eV of the edge, that vertical distance falls to zero.", "With spin–orbit coupling the valence top is at a point near k = (0.11, 0.94, 0), so the holes' masses may differ from these."]}, "run_times": {"this_property": ["r²SCAN+rVV10 single point with band energies, 6 runs (18 atoms, 20 k-points): from 10 s (bands at 14 k-points) to 2.2 min (bands at 320 k-points) on 16 vCPUs (Intel Xeon), summing to 5.2 min.", "r²SCAN+rVV10 single point with band energies (18 atoms, 20 k-points, bands at 1 k-point): 17 s on 4 vCPUs (Intel Xeon).", "BoltzTraP2, band interpolation and Boltzmann transport (18 atoms, 4 bands, 302 irreducible k-points): 7 s on 4 vCPUs (AMD EPYC).", "Together these used 84 vCPU-minutes."]}}